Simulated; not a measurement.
{"formula": "KCd4AsP2", "space_group": "R-3m", "property": "effective masses", "method": {"name": "r²SCAN+rVV10 without spin–orbit coupling or phonons, as the bare bands' conductivity masses, averaged over each edge's carriers at 300 K", "program": "The DFT code and BoltzTraP2 26.3.1"}, "notes": ["A carrier's mass is the harmonic mean over directions.", "The distance to the next band is the least at one k-point, among the states within 0.1 eV of the edge.", "Spin–orbit coupling splits a degenerate valence top, and can make the holes' density-of-states mass lighter."], "caution": "Some of these results are doubtful; see the notes after them.", "structure": {"cell": {"a": 4.378, "c": 35.666}, "sites": [["K", "3a", 0, 0, 0], ["Cd", "6c", 0, 0, 0.2], ["Cd", "6c", 0, 0, 0.4076], ["As", "3b", 0, 0, 0.5], ["P", "6c", 0, 0, 0.2722]], "relaxed_in": "r²SCAN+rVV10", "starting_structure": "a calculated one from the Open Quantum Materials Database"}, "values": {"electron_mass_mₑ": 0.059, "electron_masses_by_direction_mₑ": {"in the ab plane": 0.043, "along c": 0.23}, "electron_density_of_states_mass_mₑ": 0.065, "effective_density_of_conduction_states_at_300_K_per_cm3": 4.1e+17, "conduction_bottom_at": "Γ", "distance_to_the_next_conduction_band_eV": 0.68, "hole_mass_mₑ": 0.49, "hole_masses_by_direction_mₑ": {"in the ab plane": 0.35, "along c": 1.9}, "hole_density_of_states_mass_mₑ": 0.97, "effective_density_of_valence_states_at_300_K_per_cm3": 2.4e+19, "valence_top_at": "Γ", "distance_to_the_next_valence_band_eV": 0.0}, "ground_state": {"method": "r²SCAN+rVV10", "program": "dft", "energy_above_hull_meV_per_atom": 0, "magnetic_order": "none"}, "notes_on_the_results": {"notes": ["Two bands meet at the valence top, to within 5 meV.", "The gap of these bands, 0.28 eV, is well under HSE06's with spin–orbit coupling, 0.49, so a light band's mass is probably too light.", "The remaining notes are on the crystal's structure and ground state.", "In r²SCAN+rVV10, a gap as narrow as this crystal's is often half the real one, or less."], "on_the_method": {"known_error": "These bands' gap is far from HSE06's, which our tests don't cover, and a light band's mass can then be off by a factor of two or more."}}, "run_times": {"this_property": ["r²SCAN+rVV10 single point with band energies, 2 runs (8 atoms, 121 k-points): 11 s (bands at 42 k-points) and 13 s (bands at 80 k-points) on 4 vCPUs.", "r²SCAN+rVV10 single point with band energies, 4 runs (8 atoms, 121 k-points): from 7 s (bands at 92 k-points) to 17 s (bands at 320 k-points) on 16 vCPUs (AMD EPYC), summing to 47 s.", "BoltzTraP2, band interpolation and Boltzmann transport (8 atoms, 6 bands, 288 irreducible k-points): 18 s on 4 vCPUs (Intel Xeon).", "Together these used 15 vCPU-minutes."]}}